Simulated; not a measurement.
{"formula": "NiSnF6·6H2O", "space_group": "R-3", "property": "refractive index and optical absorption", "method": {"name": "r²SCAN+U+rVV10 by independent particles, moved to HSE06's gap, without excitons, local fields, phonons or spin–orbit coupling", "program": "dft", "known_error": "We have no test on magnets, and in our tests on 54 other crystals with direct gaps over 1.2 eV, it missed the refractive index measured below the gap by 3% on average."}, "notes": ["In a magnet one shift for all transitions is crude, and those within an ion's own shell, which colour many such crystals, are missing.", "The onsets share the error of HSE06's gap. In our tests on 44 magnetic insulators of 3d metals, HSE06 missed the measured gap, mostly an edge of absorption, by 0.7 eV on average, and was usually too wide.", "The remaining notes are on the crystal's structure and ground state.", "In our tests on oxides of divalent Mn or Ni, the gap in r²SCAN with a U was mostly too narrow, by up to 1.8 eV.", "r²SCAN+U+rVV10 can choose the wrong magnetic order, or give one to a crystal that really has none."], "caution": "The crystal's structure or ground state is in some doubt; see the notes after the results.", "values": {"refractive_index_at_long_wavelengths": 1.42, "electronic_permittivity": 2.01, "refractive_index_at_589_nm": 1.43, "refractive_index_at_589_nm_by_polarisation": {"across c": 1.42, "along c": 1.44}, "birefringence_at_long_wavelengths": 0.019, "birefringence_at_589_nm": 0.019, "abbe_number": 76, "onset_of_direct_absorption_at_1_per_μm_eV": 6.1, "onset_above_band_gap_eV": 0.75, "onset_of_direct_absorption_at_10_per_μm_eV": 7.5, "direct_absorption_at_589_nm_per_μm": 0, "efficiency_of_an_ideal_solar_cell_0.5_μm_thick_by_direct_absorption_percent": 0.0}, "structure": {"cell": {"a": 9.608, "c": 9.85}, "sites": [["Ni", "3a", 0, 0, 0], ["Sn", "3b", 0, 0, 0.5], ["O", "18f", 0.0113, 0.1828, 0.8854], ["H", "18f", 0.038, 0.1938, 0.7893], ["H", "18f", 0.0527, 0.5898, 0.7676], ["F", "18f", 0.082, 0.1927, 0.6157]], "relaxed_in": "r²SCAN+U+rVV10 (U = 2.4 eV on Ni)", "starting_structure": "a calculated one from the Open Quantum Materials Database"}, "ground_state": {"method": "r²SCAN+U+rVV10", "program": "dft", "energy_above_hull_meV_per_atom": 0, "magnetic_order": "ferromagnetic", "kind_of_order_is_decided_in_this_method": false}, "notes_on_the_results": {"notes": ["Every transition is moved up by 1.04 eV, which makes the least direct gap 5.45 eV, as in HSE06. The band gap in HSE06 is 5.35 eV, and without a phonon or the flip of a spin nothing is absorbed between the two.", "The transition across r²SCAN+U+rVV10's least direct gap, at Γ, is forbidden or nearly so: its Kane energy 2|p|²/m is under 0.01 eV. The first transition at that point whose mean Kane energy is 1 eV or more lies 2.71 eV higher.", "Direct absorption that is under 1 per μm, but can still matter in a thick piece, begins at the least direct gap of 5.45 eV.", "The polarisations' onsets lie close together: their spread, from where one reaches 1 per μm to where all do, is 0.05 eV.", "Up to 12 eV, the mean ε₂, smoothed by 0.1 eV, has peaks of 0.37 at 7.6 eV, 1.7 at 9.1 eV and 1.3 at 10.9 eV.", "The remaining notes are on the crystal's structure and ground state.", "The magnetic order is undecided, since the lowest states are too close to rank with confidence."]}, "run_times": {"this_property": ["HSE06 single point with band energies (26 atoms, 3×3×3 k-mesh, bands at 3 k-points, spin-polarised): 31 s on 16 vCPUs (AMD EPYC).", "r²SCAN+U+rVV10 single point with independent-particle optics (26 atoms, 160 k-points, 131 bands, k·p interpolation between the k-points, spin-polarised): 40 s on 16 vCPUs (AMD EPYC).", "r²SCAN+U+rVV10 single point with independent-particle optics (26 atoms, 160 k-points, 1 k-point for the optics, 45 empty bands, spin-polarised): 33 s on 16 vCPUs (AMD EPYC).", "Together these used 28 vCPU-minutes."]}}